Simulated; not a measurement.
{"formula": "MnF2", "space_group": "P4_2/mnm", "property": "relaxed structure and ground state", "method": {"name": "r²SCAN", "program": "ABINIT 10.8.3", "in_general": "The crystal is relaxed with density functional theory in ABINIT, a plane-wave PAW code, using r²SCAN, a meta-GGA functional, with spin. DFT starts from a learned potential's guess (PET-MAD or PET-OMat) where that lies near the starting structure, and from the starting structure too where the guess goes far. A few collinear magnetic orders are tried wherever a moment survives, and the relaxation keeps the starting symmetry unless such an order lowers it. All this is at 0 K, for perfectly ordered crystals, without zero-point energy, spin–orbit coupling, a Hubbard U or long-range dispersion forces. ABINIT's PAW files are the JTH set, which was made with PBE.", "caveats": ["With this program's PAW files, the formation energies of some oxides, nitrides and fluorides lay 0.04 to 0.07 eV per atom from another program's in tests."]}, "structure": {"cell": {"a": 4.874, "c": 3.298}, "sites": [["Mn", "2a", 0, 0, 0], ["F", "4f", 0.304, 0.304, 0]], "relaxed_in": "r²SCAN", "starting_structure": "a measured one from the Crystallography Open Database", "before_relaxation": {"space_group": "P4_2/mnm", "cell": {"a": 4.874, "c": 3.311}, "sites": [["Mn", "2a", 0, 0, 0], ["F", "4f", 0.3053, 0.3053, 0]]}}, "values": {"volume_Å3_per_atom": 13.06, "density_g_per_cm3": 3.94, "formation_energy_eV_per_atom": -2.888, "band_gap_eV": 2.97, "least_direct_gap_eV": 3.01, "magnetic_order": "antiferromagnetic", "net_spin_moment_μB_per_formula_unit": 0.0, "largest_atomic_spin_moment_μB": 4.22}, "measured": ["Measured at an unlisted temperature: a = 4.874 Å and c = 3.311 Å (Baur and Khan, Acta Crystallographica B, 1971; COD 9007535). The relaxed volume is 0.4% smaller. In the measured cell, the relaxed fractional coordinates put every atom within 0.01 Å of its measured place."], "notes_on_the_results": {"notes": ["Relaxed MnF₂: space group P4_2/mnm, 6 atoms in the primitive cell, 13.06 Å³ per atom, 3.94 g/cm³", "Neighbours: Mn has 6 F (2 at 2.10 and 4 at 2.13 Å) [MnF₆ octahedron, angles 79 to 101°]. F has 3 Mn (1 at 2.10 and 2 at 2.13 Å). The shortest Mn–Mn distance is 3.30 Å.", "Formation energy: −2.888 eV per atom, from antiferromagnetic δ-Mn (space group Im-3m, lower in r²SCAN than its usual form) and F₂ molecules.", "Magnetism: antiferromagnetic, with no net moment. Spins are parallel out to 3.30 Å, and opposed in all of the Mn–Mn pairs at 3.82 Å and in none at 4.87 Å. The spins form alternating (100) layers, 2.4 Å apart. The moments within atomic spheres, whose radii are about 0.4 of each atom's shortest bond and so grow with it, are Mn ±4.22 μB.", "This is the lowest state found from nine collinear starts. On the structure relaxed from parallel spins, rougher runs with fewer k-points give the states these energies in meV per Mn, by the share of Mn–Mn pairs that are opposed: this order (none at 3.31 Å, all at 3.83 Å and none at 4.88 Å), −31; half at 3.31 Å, 3/4 at 3.83 Å and none at 4.88 Å, −24; none at 3.31 Å, half at 3.83 Å and half at 4.88 Å, −16.3; all at 3.31 Å, half at 3.83 Å and all at 4.88 Å, −16.1; parallel, 0. With each relaxed and with the full k-points, this state lies 32 meV per Mn below parallel spins. The list leaves out further states, from −15.7 up.", "Band gap (r²SCAN): 2.97 eV, indirect, from X to Γ. The least direct gap is 3.01 eV, at Γ."]}, "run_times": {"this_calculation": ["ABINIT, r²SCAN single point, 14 runs (spin-polarised): from 43 s (6 atoms, 54 k-points, light settings) to 11 min (24 atoms, 18 k-points, light settings) on 16 vCPUs, summing to 45 min.", "The learned potential PET-OMat, finite-difference Hessian to precondition DFT's relaxation, 2 runs (6 atoms): 10 s each on 4 vCPUs (AMD EPYC).", "ABINIT, r²SCAN relaxation, 2 runs (6 atoms, spin-polarised, 2 steps): 2.6 min (54 k-points) and 6.8 min (250 k-points) on 16 vCPUs.", "ABINIT, r²SCAN single point with band energies (6 atoms, 250 k-points, bands at 177 k-points, spin-polarised): 3.6 min on 16 vCPUs (AMD EPYC).", "Together these used 15 vCPU-hours."]}}